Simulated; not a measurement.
{"property": "adsorption energy", "adsorbate": "CH3F", "adsorbate_name": "fluoromethane", "adsorbate_formula": "CH3F", "surface": "bare monoclinic ZrO₂(-111)", "series": ["Adsorption of the fluoromethanes on bare monoclinic ZrO₂(-111), changing the number of F", "Adsorption of compounds of C on bare monoclinic ZrO₂(-111), changing the ligands", "Adsorption of CH3F on bare oxides, changing the oxide"], "definition": "The energy of the slab with one adsorbate, less those of the relaxed clean slab and the free adsorbate, so that a negative one means binding. It has no zero-point, thermal or spin–orbit term.", "method": "Plane-wave PAW DFT, with a dipole correction and Gaussian smearing of 0.01 eV, extrapolated to none. r²SCAN+rVV10 relaxed the slabs at a cutoff of 570 eV with the Γ point. rev-vdW-DF2, RPBE-D3, HSE06-D3 and ωB97M-V are self-consistent single points on those structures, at 510 eV (570 for ωB97M-V). D3 is the dftd3 library's, with zero damping for RPBE and Becke–Johnson damping for HSE06. The free adsorbate is in a box, at Γ. The DFT code's cutoffs are the middle of a smooth edge, and its single points have its search for lower electronic states. The slab's runs have no spin, and that with the adsorbate was tested for a magnetic state.", "slab": "The slab was cut from the bulk crystal, with 3 trilayers, of which the lowest is held. Its back is bare and relaxed. Its cell has 72 O and 36 Zr, and one adsorbate on one side, which is 0.75 per nm².", "search": "The learned potential PET-MAD with D3 proposed poses from 80 starts and 48 further moves. DFT took a few steps in 10 trials, and went on to relax 5. The search was for the whole molecule, and didn't look for its reactions, whose products may lie much lower. Starts were put in contact, so a barrier may lie between the gas and a structure here.", "known_errors": "Against 25 measured energies of small molecules on bare MgO, TiO₂ and ZnO, r²SCAN+rVV10 passed our check. It missed them by 0.12 eV on average (20% of their mean), always binding too strongly, and changes between like cases by 0.08 eV (23%). The other methods' errors in the energies were 9% in rev-vdW-DF2, 17% in RPBE-D3, 24% in HSE06-D3 and 19% in ωB97M-V. None of those adsorbates had F, so this case counts as unchecked. In 76 adsorptions of molecules on silicon and, less often, its oxide and nitride, mostly weak ones, the mean differences from our values corrected to CCSD(T) were 8% (0.05 eV) for r²SCAN+rVV10, 10% for rev-vdW-DF2, 12% for ωB97M-V, 15% for RPBE-D3 and 17% for HSE06-D3. In 70 random cases, two searches that were at least as thorough as this one differed by over 0.05 eV in five (by up to 1.2 eV, or about 50%), and in a sixth only one of them found a minimum with the molecule whole. So a lower structure is missed in a few per cent or more. In 25 cases, 1.3 to 2 times the area moved the energy by 0.02 eV on average (1%), and 0.19 at most. In 27 cases on nine crystalline faces, a slab half as thick again moved it by 0.01 eV on average (1%) and 0.08 at most, but on rutile TiO₂(110) the thickness moved it by up to 0.3 eV (12%).", "adsorption_energy_eV": {"r²SCAN+rVV10": -0.75, "rev-vdW-DF2": -0.61, "RPBE-D3": -0.48, "HSE06-D3": -0.67, "ωB97M-V": -0.77}, "agreement": "The 5 functionals agree on the sign. They span 0.29 eV, or 39% of r²SCAN+rVV10's value.", "log10_of_the_desorption_rate_per_s": {"about": "Only an estimate, which takes the binding energy for the barrier. Its prefactor of 1e15 per second is assumed, and could be off by two or three powers of ten. Each 0.1 eV of error in the energy is about another, and r²SCAN+rVV10 mostly binds too strongly, so the true rate is probably higher, and may lie outside the range. A reaction may come first.", "150 °C": {"r²SCAN+rVV10": 6, "range_over_the_functionals": [6, 9]}, "300 °C": {"r²SCAN+rVV10": 8, "range_over_the_functionals": [8, 11]}}, "in_r²SCAN+rVV10": {"geometry": {"about": "A bond here is a distance within 0.4 Å of the sum of two covalent radii, or 0.3 Å with H.", "binding": "Its F is bonded to 1 Zr of the surface.", "bonds_to_the_surface": {"adsorbate F (which had bonds to 1 C) to surface Zr (which had bonds to 6 O)": {"ang": [2.35], "bond_index_ICOBI": [0.2]}}, "height_of_its_lowest_F_over_the_outermost_O_ang": 1.24, "its_most_changed_bonds_free_and_adsorbed_ang": {"C–F": [[1.386, 1.431]], "C–H": [[1.091, 1.087], [1.09, 1.087], [1.09, 1.088]]}, "largest_move_in_the_slab_but_for_H_ang": {"Zr": 0.07}, "shortest_distance_to_its_periodic_images_ang": 10.48}, "parts_of_the_energy_eV": {"straining_the_slab": 0.07, "straining_the_adsorbate": 0.03, "joining_the_two_in_those_shapes": -0.85}, "rVV10's_term_within_the_whole_eV": -0.16, "bader_charges_e": {"net_on_the_adsorbate's_atoms": 0.0, "at_its_closest_bonds_before_and_after": {"adsorbate F (which had bonds to 1 C)": [-0.67, -0.69], "surface Zr (which had bonds to 6 O)": [2.65, 2.69]}}, "dipole_of_the_free_adsorbate_debye": 1.76, "shift_of_the_vacuum_level_on_adsorption_eV": -0.48, "vibrations": {"about": "Harmonic and unscaled. The slab is fixed but for atoms bonded to the adsorbate (unless 6.5 or more times as heavy as their partner), so some modes are partly the slab's. The zero-point change is with all of it fixed. The adsorbed list has only modes with over 12% of their kinetic energy on the adsorbate. Modes against the surface are rough, and those under 100 cm⁻¹ aren't listed.", "free_per_cm": [3110, 3108, 3020, 1490, 1489, 1478, 1195, 1195, 1053], "adsorbed_per_cm": [3163, 3154, 3037, 1497, 1479, 1469, 1197, 1184, 931, 269, 260, 207, 167, 141, 117], "change_of_zero_point_energy_on_adsorption_eV": 0.05}, "structure": {"about": "In Å, from the slab's nearest atom, with z along the outward normal.", "cell_ang": [[11.97, 0.0, 0.0], [-4.981, 11.115, 0.0], [0.0, 0.0, 26.0]], "adsorbate": ["C -1.34 -2.03 2.08", "H -0.82 -2.51 2.90", "H -2.23 -1.49 2.41", "H -0.70 -1.39 1.48", "F -1.81 -3.09 1.24"], "nearest_atoms_of_the_slab": ["O 0.00 0.00 0.00", "Zr -2.15 -3.09 -1.09", "O -3.36 -4.67 -0.46", "O -0.11 -2.51 -1.12", "O -2.76 -0.96 -0.51", "O -0.90 -4.86 -0.97", "Zr -1.53 0.89 -0.91", "Zr 1.10 -0.83 -1.44", "O -4.18 -2.62 -1.91", "Zr -2.20 -6.54 -0.91"]}}, "orbital_levels_from_the_vacuum_eV": {"about": "A thin slab's edges differ from a thick crystal's, and may be those of either face. An empty level within 1.2 eV of the vacuum is left out.", "r²SCAN+rVV10": {"clean_slab_over_the_whole_zone": {"highest_filled": -6.85, "lowest_empty": -2.74}, "free_adsorbate": {"highest_filled": -8.42}, "with_the_adsorbate_on_the_mesh": {"highest_filled": -6.4, "lowest_empty": -2.23, "shares_of_those_on_the_adsorbate": [0.0, 0.0]}}, "HSE06": {"clean_slab_over_the_whole_zone": {"highest_filled": -7.54, "lowest_empty": -2.34}, "free_adsorbate": {"highest_filled": -9.49}, "with_the_adsorbate_on_the_mesh": {"highest_filled": -7.08, "lowest_empty": -1.83, "shares_of_those_on_the_adsorbate": [0.0, 0.0]}}}, "runs_below": "They are those on the slab with its adsorbate, and any that ran out of memory. The references' had like inputs, and are left out with their warnings. The first steps were stopped after six on purpose, which the DFT code can call a failure.", "run_times": ["search for poses with the learned potential PET-MAD-S 1.6.0 and D3 (113 atoms): 1,124 s on 16 vCPUs (AMD EPYC).", "r²SCAN+rVV10 first steps from several poses in the DFT code, 3 runs (113 atoms): 241 to 974 s each on 8 vCPUs (Intel Xeon).", "r²SCAN+rVV10 relaxation, 5 runs (113 atoms): 43 to 399 s each on 8 vCPUs (AMD EPYC, Intel Xeon).", "r²SCAN+rVV10 forces at displaced structures, for vibrations, in the DFT code (113 atoms): 2,709 s on 8 vCPUs (Intel Xeon).", "r²SCAN+rVV10 single point, 2 runs (113 atoms): 213 to 481 s each on 8 vCPUs (AMD EPYC, Intel Xeon).", "rev-vdW-DF2 and RPBE single points (113 atoms): 64 s on 8 vCPUs (AMD EPYC).", "HSE06 single point (113 atoms): 882 s on 8 vCPUs (Intel Xeon).", "run in the DFT code that needed more memory: 1,122 s on 8 vCPUs (AMD EPYC).", "ωB97M-V single point (113 atoms): 1,293 s on 16 vCPUs (AMD EPYC)."]}